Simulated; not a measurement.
{"series": "Crystals of M(C11H5F6N2)(hfac) (C11H5F6N2 is FC(F)(F)c1cc(C(F)(F)F)c(-c2ccccn2)[n-]1; hfac is FC(F)(F)C(=O)C=C([O-])C(F)(F)F)", "what_changes": "the metal M, or the crystal's form", "about": "These values are gathered from the members' own records, and the series may have further members that aren't given here. A pair of members is compared in the methods that have both. The methods disagree on it if two put it in opposite orders, each by more than any stated margin, and it's otherwise too close to tell if one is within that margin. Signs are counted likewise. A percentage is null where the mean size is within the margin. Agreement between methods doesn't show that they're right.", "quantities": [{"quantity": "the static energy of sublimation, in kJ/mol", "methods_and_checks": ["Plane-wave PAW DFT in VASP 6.6.1, at 520 eV, without spin–orbit coupling. rev-vdW-DF2 relaxed the crystal, with its cell and in its starting symmetry unless a mode at Γ proved clearly unstable, and the free molecule. r²SCAN-D4, r²SCAN+rVV10 and, in all but the dearest crystals, PBE0-D4 are single points on those structures. The compound is taken to stay this crystal and to evaporate whole: melting, other crystal forms, the loss of a ligand and decomposition weren't calculated, so a value doesn't show that it can be sublimed. In a check against measurements, rev-vdW-DF2 met our marks for enthalpies and temperatures, but missed our mark for changes between like compounds. They're mostly halides, carbonyls, cyclopentadienyls and β-diketonates, with no amide or alkoxide. Some vibrations, single points and gases' shapes were redone after its first scores. On 69 measured crystals the enthalpy's mean error was 13% in rev-vdW-DF2, 13% in r²SCAN-D4, 19% in r²SCAN+rVV10 and 11% in PBE0-D4, with biases of +8%, +3%, +17% and +3%. Part of that is the measurements', as two of one compound differ by 13% on average, in the 39 that have several. In rev-vdW-DF2 the change between 92 like pairs was off by 14 kJ/mol (81% of its mean size), with the right sign in 40 of the 53 changes of 10 kJ/mol or more. On 29, the kelvins at which a measured pressure is reached were off by 8%, 12%, 8% and 12%, in that order of methods, and the pressures by a mean 1.0, 1.6, 1.0 and 1.7 powers of ten. For the 16 metal-organics, hypothetical packings included, log10 of the calculated pressure over the measured one averaged +1.2, +1.9, +0.1 and +2.4, and 9 M(acac)3's entropies of sublimation were 12 to 20% too high, which r²SCAN+rVV10's high enthalpies offset. Hypothetical packings were off by 24% in 25 enthalpies and 15% in 6 temperatures, in rev-vdW-DF2. The worst temperature, ZrBr4's, was off by -44%."], "members": [{"member": "Pd(C11H5F6N2)(hfac) in P-1, COD 7104239", "rev-vdW-DF2": 139.6, "r²SCAN-D4": 142.5, "r²SCAN+rVV10": 165.8, "PBE0-D4": 132.4}, {"member": "Pt(C11H5F6N2)(hfac) in P-1, hypothetical, packed as its analogue in COD 7104239", "rev-vdW-DF2": 141.0, "r²SCAN-D4": 142.0, "r²SCAN+rVV10": 166.0, "PBE0-D4": 133.8}], "agreement": {"margin": 2.0, "all methods": {"on_each_member's_sign": {"agree": 2, "disagree": 0}, "on_each_pair's_order": {"agree": 0, "disagree": 0, "too_close_to_tell": 1}}, "r²SCAN-D4 against rev-vdW-DF2": {"on_each_member's_sign": {"agree": 2, "disagree": 0}, "on_each_pair's_order": {"agree": 0, "disagree": 0, "too_close_to_tell": 1}, "mean_difference": 1.95, "mean_absolute_difference_as_percent_of_the_mean_size": 1.4, "mean_absolute_difference_in_changes_between_members_as_percent_of_their_mean_size": null}, "r²SCAN+rVV10 against rev-vdW-DF2": {"on_each_member's_sign": {"agree": 2, "disagree": 0}, "on_each_pair's_order": {"agree": 0, "disagree": 0, "too_close_to_tell": 1}, "mean_difference": 25.6, "mean_absolute_difference_as_percent_of_the_mean_size": 18.2, "mean_absolute_difference_in_changes_between_members_as_percent_of_their_mean_size": null}, "PBE0-D4 against rev-vdW-DF2": {"on_each_member's_sign": {"agree": 2, "disagree": 0}, "on_each_pair's_order": {"agree": 0, "disagree": 0, "too_close_to_tell": 1}, "mean_difference": -7.2, "mean_absolute_difference_as_percent_of_the_mean_size": 5.1, "mean_absolute_difference_in_changes_between_members_as_percent_of_their_mean_size": null}}}]}